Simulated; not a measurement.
{"formula": "C6H5CuOS", "space_group": "P2_12_12_1", "property": "band gap", "method": {"name": "HSE06, without phonons or spin–orbit coupling, but for the values that name the coupling", "program": "dft", "known_error": "In our tests on 80 compounds of Cu or Ag, HSE06 missed the measured gap by 0.35 eV on average, and was usually too narrow."}, "caution": "The crystal's structure or ground state is in some doubt; see the notes after the results.", "values": {"band_gap_eV": 2.38, "gap_type": "direct", "valence_top_at": "Γ", "conduction_bottom_at": "Γ", "least_direct_gap_eV": 2.38, "band_gap_with_spin_orbit_eV": 2.37}, "structure": {"cell": {"a": 3.946, "b": 5.084, "c": 28.262}, "sites": [["Cu", "4a", 0.204, -0.1086, 0.264], ["H", "4a", 0.0515, 0.1972, 0.955], ["H", "4a", 0.0774, 1.0635, 0.87], ["H", "4a", 0.0279, 0.2694, 0.3322], ["H", "4a", 0.0474, 0.1352, 0.4168], ["H", "4a", 0.0641, 0.2109, 0.5023], ["C", "4a", 0.0871, 0.8114, 0.0938], ["C", "4a", 0.1001, 0.8862, 0.141], ["C", "4a", 0.0594, 0.7388, 0.6195], ["C", "4a", 0.0735, 0.8122, 0.5723], ["C", "4a", 0.2498, -0.0378, 0.0597], ["C", "4a", 0.276, 0.1127, 0.154], ["O", "4a", 0.2712, 0.1082, 0.5124], ["S", "4a", 0.2114, 0.7721, 0.7136]], "relaxed_in": "r²SCAN+rVV10", "starting_structure": "a measured one from the Crystallography Open Database"}, "ground_state": {"method": "r²SCAN+rVV10", "program": "dft", "energy_above_hull_meV_per_atom": 207, "band_gap_eV": 1.43, "magnetic_order": "none"}, "notes_on_the_results": {"notes": ["The gap with spin–orbit coupling is HSE06's, less the 0.01 eV that the coupling takes from the gap in r²SCAN on this structure.", "The remaining notes are on the crystal's structure and ground state.", "The crystal's relaxation moved far from the starting structure."]}, "run_times": {"this_property": ["HSE06 single point with band energies (56 atoms, 36 k-points, bands at 1 k-point): 44 s on 32 vCPUs (AMD EPYC).", "r²SCAN single point (56 atoms, 24 k-points): 41 s on 4 vCPUs (AMD EPYC).", "r²SCAN single point (56 atoms, 70 k-points): 23 s on 16 vCPUs (AMD EPYC).", "r²SCAN single point with band energies, 2 runs (56 atoms, 24 k-points): 15 s (bands at 8 k-points) and 38 s (bands at 48 k-points) on 16 vCPUs (AMD EPYC).", "r²SCAN+SOC single point with band energies (56 atoms, 24 k-points, with a search for the band edges over many further k-points): 2.8 min on 16 vCPUs (AMD EPYC).", "Together these used 91 vCPU-minutes.", "Of these, the runs added for a study of the band edges with spin–orbit coupling (methods run: r²SCAN, r²SCAN+SOC) used 68 vCPU-minutes.", "A calculation may also rest on runs that weren't added for it."]}}